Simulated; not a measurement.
{"formula": "LiCaNp2O8", "space_group": "C2/m", "property": "band gap", "method": {"name": "HSE06, without phonons or spin–orbit coupling", "program": "dft", "known_error": "We have no test on such magnets, and in our tests on four magnetic dioxides of actinides HSE06 missed the measured gap by 0.3 eV on average."}, "notes": ["The least direct gap is taken within one spin.", "HSE06 with spin–orbit coupling isn't set up here for magnets.", "Spin–orbit coupling, which is left out, splits a partly filled f shell, and may change this gap markedly.", "Coordinates of k are in the reciprocal axes of the conventional cell.", "The remaining notes are on the crystal's structure and ground state.", "A partly filled 5f shell has several states in r²SCAN, and a calculation can end in one that is up to 0.1 eV per atom above the lowest, with another gap and another ranking of the magnetic orders.", "The ground state's moments on neptunium are the spins alone, without the orbital moments that spin–orbit coupling brings. The real moments on neptunium, and their order, may be quite different, or they may vanish.", "r²SCAN can give a metal moments that are too large, or that the real one lacks, and can choose the wrong order."], "caution": "Some of these results are doubtful; see the notes after them.", "structure": {"cell": {"a": 7.089, "b": 6.682, "c": 6.953, "beta": 92.39}, "sites": [["Li", "2a", 0, 0, 0], ["Ca", "2c", 0, 0, 0.5], ["Np", "4i", 0.4981, 0, 0.2448], ["O", "4i", 0.3198, 0, 0.0135], ["O", "4i", 0.3228, 0, 0.5145], ["O", "8j", 0.0002, 0.2204, 0.7591]], "relaxed_in": "r²SCAN", "starting_structure": "a calculated one from the Alexandria database"}, "values": {"band_gap_eV": 2.28, "gap_type": "between opposite spins", "valence_top_at": "Γ", "conduction_bottom_at": "zone-boundary point k = (1, 0, 0)", "least_direct_gap_eV": 2.35, "least_direct_gap_at": "Γ", "band_gap_with_spin_orbit_eV": null, "sizes_of_the_largest_moments_within_atomic_spheres_μB": {"Np": 0.88}}, "ground_state": {"method": "r²SCAN", "program": "dft", "energy_above_hull_meV_per_atom": 64, "band_gap_eV": 0.0, "band_gap_with_spin_orbit_eV": 0.0, "magnetic_order": "ferromagnetic", "kind_of_order_is_decided_in_this_method": false}, "notes_on_the_results": {"notes": ["The valence top is in the majority spin, and the conduction bottom in the other.", "HSE06's state is the lower of two that were found with the d or f orbitals filled differently, by 32 meV per atom.", "The structure was relaxed as a metal's, since r²SCAN leaves it no gap.", "The remaining notes are on the crystal's structure and ground state.", "The magnetic order is undecided, since the lowest states are too close to rank with confidence.", "The ground state's Fermi level lies about 0.2 eV above a gap of about 0.6 eV, with 1 electron between them for every 12 atoms, and about 0.1 eV below a gap of about 0.8 eV, with 1 hole between them for every 12 atoms. r²SCAN puts the filled 5f levels of neptunium too high and the empty ones too low, which can close a gap, and then makes its magnetic order unreliable. Such salts are usually insulators, so the real crystal may well have a gap."]}, "run_times": {"this_property": ["HSE06 single point with band energies, 3 runs (12 atoms, 96 k-points, spin-polarised): from 3.0 min (bands at 4 k-points) to 15 min (bands at 7 k-points) on 16 vCPUs (Intel Xeon), summing to 21 min.", "PBEsol+U single point, 2 runs (12 atoms, 18 k-points, spin-polarised): 13 to 16 s each on 4 vCPUs (Intel Xeon).", "PBEsol+U search for the lowest filling of the orbitals (12 atoms, 18 k-points, spin-polarised, light settings): 63 s on 4 vCPUs (Intel Xeon).", "Together these used 5.8 vCPU-hours."]}}